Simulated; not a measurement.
{"formula": "MnFe2", "space_group": "Cmcm", "property": "relaxed structure and formation energy", "method": {"name": "r²SCAN", "program": "dft", "known_error": "On magnetic metals in our tests, it missed measured formation enthalpies by 0.08 eV per atom and volumes by 2% on average. Its competing phases and elements may have used one too. Put on one zero, their energies agreed within 0.13 meV per atom in nine of ten, but about one magnetic run in fifty ended in another state."}, "notes": ["A learned potential took the relaxation's first steps, and DFT finished it. No distortion of lower symmetry was looked for, except any that an order of spins or orbitals brings, so the crystal may be unstable against one.", "The hull is built from a list of measured and predicted phases of these elements, in the same method. Most of those were relaxed by a learned potential and then loosely by DFT, which in a few left the potential's cell as it was.", "In our tests the cohesive energies of 22 transition metals missed by 0.4 eV per atom on average, and a compound carries its elements' errors in proportion.", "The states at the Fermi level are averaged over about 0.1 eV.", "A label such as Fe1 counts that element's sites, in the structure's order.", "The formation energy is relative to antiferromagnetic δ-Mn (lower in r²SCAN than its usual form) and ferromagnetic bcc Fe.", "Our list of phases has no other structure of this formula, so none was compared.", "r²SCAN puts the magnetic metals Cr, Fe and Co too low in energy beside many of their compounds, so one that has been made can seem unstable, most of all where that element is among its competing phases. In our tests, the formation energies of CoSb, Co₂P, Zr₂Co, HfCo₂, FeGe, FeSi and Cr₃Si lay about 0.1 to 0.2 eV per atom above measured ones, but those of Pt's alloys with Cr or Fe (CrPt₃, FePt, FePt₃ and Fe₃Pt) lay about as far below.", "r²SCAN can give a metal moments that are too large, or that the real one lacks, and can choose the wrong order.", "r²SCAN's large moments on Mn made several metals' volumes over 5% too large in our tests."], "caution": "Some of these results are doubtful; see the notes after them.", "values": {"formation_energy_eV_per_atom": 0.161, "energy_above_hull_meV_per_atom": 161, "cohesive_energy_eV_per_atom": 4.03, "band_gap_eV": 0.0, "states_at_fermi_level_per_eV_per_atom": 0.61, "unenhanced_sommerfeld_coefficient_mJ_per_K2_per_mol_of_atoms": 1.43, "density_g_per_cm3": 7.05, "volume_Å3_per_atom": 13.07, "magnetic_order": "ferromagnetic", "kind_of_order_is_decided_in_this_method": false, "net_moment_μB_per_formula_unit": 9.36, "dimensions_of_bonding": 3, "is_polar": false, "nearest_neighbours_Å": {"Fe–Fe": 2.52, "Mn–Mn": 2.52}, "neighbours": {"Mn": "2 Mn at 2.52 Å and 10 Fe at 2.56 to 2.75 Å [anticuboctahedron]", "Fe1": "6 Fe (2 at 2.52, 2 at 2.55 and 2 at 2.71 Å) and 6 Mn (2 at 2.68 and 4 at 2.70 Å) [anticuboctahedron]", "Fe2": "8 Fe (2 at 2.52, 2 at 2.71 and 4 at 2.72 Å) and 4 Mn (2 at 2.56 and 2 at 2.75 Å) [anticuboctahedron]"}, "lowest_mixture_of_other_formulas": [{"formula": "Fe", "share_of_atoms": 0.667}, {"formula": "Mn", "share_of_atoms": 0.333}], "energy_above_that_mixture_meV_per_atom": 161, "lower_form_from_the_search_of_magnetic_orders": {"space_group": "Cmcm", "cell": {"a": 2.974, "b": 12.569, "c": 4.187}, "sites": [["Mn", "4c", 0, 0.0712, 0.25], ["Fe", "4c", 0, 0.3944, 0.25], ["Fe", "4c", 0, 0.7446, 0.25]]}}, "structure": {"cell": {"a": 2.521, "b": 14.398, "c": 4.323}, "sites": [["Mn", "4c", 0, 0.1174, 0.25], ["Fe", "4c", 0, 0.4533, 0.25], ["Fe", "4c", 0, 0.7871, 0.25]], "relaxed_in": "r²SCAN", "before_relaxation": {"source": "a calculated one from the Alexandria database", "space_group": "Cmcm", "cell": {"a": 2.469, "b": 12.852, "c": 3.925}, "sites": [["Mn", "4c", 0, 0.1117, 0.25], ["Fe", "4c", 0, 0.4439, 0.25], ["Fe", "4c", 0, 0.7779, 0.25]]}}, "notes_on_the_results": {"notes": ["The search of magnetic orders also led to another form, with space group Cmcm and 13.04 Å³ per atom, which is 10 meV per atom lower, and which the energy above the hull doesn't count. That form is ferromagnetic, with moments of up to 3.63 μB within atomic spheres.", "Neighbours in that form: Mn has 8 Fe (4 at 2.60, 2 at 2.64 and 2 at 2.67 Å) and 4 Mn (2 at 2.75 and 2 at 2.97 Å). Fe1 has 4 Fe (2 at 2.40 and 2 at 2.73 Å) and 6 Mn (4 at 2.60 and 2 at 2.67 Å). Fe2 has 8 Fe (2 at 2.40, 4 at 2.57 and 2 at 2.73 Å) and 2 Mn at 2.64 Å.", "The other values and the later notes are of the crystal, and not of that form.", "The relaxed crystal is itself among the listed phases, one from Alexandria.", "The magnetic order is undecided, since the lowest states are too close to rank with confidence."]}, "run_times": {"relaxation_and_ground_state": ["The learned potential PET-OMat, first guess at the structure, which DFT may not use (6 atoms): 10 s on 4 vCPUs (Intel Xeon).", "r²SCAN single point, 41 runs (spin-polarised): from 4 s (6 atoms, 162 k-points) to 2.6 min (24 atoms, 288 k-points) on 4 vCPUs, summing to 20 min.", "r²SCAN single point, 4 runs (spin-polarised): from 5 s (12 atoms, 280 k-points, light settings) to 34 s (12 atoms, 400 k-points, light settings) on 16 vCPUs, summing to 60 s.", "r²SCAN single point, 2 runs (12 atoms, 400 k-points, spin-polarised, light settings): 3 s each on one H100 GPU.", "r²SCAN relaxation, 7 runs (spin-polarised): from 12 s (12 atoms, 280 k-points, 7 steps) to 1.9 min (24 atoms, 140 k-points, 11 steps) on 16 vCPUs, summing to 5.9 min.", "r²SCAN relaxation, 3 runs (spin-polarised): from 28 s (12 atoms, 240 k-points, 7 steps) to 3.9 min (24 atoms, 120 k-points, 12 steps) on 4 vCPUs (Intel Xeon), summing to 5.0 min.", "r²SCAN relaxation (24 atoms, 140 k-points, spin-polarised, 7 steps): 5 s on one H100 GPU.", "r²SCAN single point, with its SCF unconverged (6 atoms, 864 k-points, spin-polarised, light settings): 2.6 min on 4 vCPUs (Intel Xeon 6975P-C).", "r²SCAN single point (6 atoms, 864 k-points, spin-polarised, light settings): 63 s on one H100 GPU.", "r²SCAN single point with band energies (6 atoms, 1,120 k-points, bands at 491 k-points, spin-polarised): 45 s on 4 vCPUs (Intel Xeon Gold 6455B).", "Together these used 3.7 vCPU-hours and 74 s of an H100."]}}